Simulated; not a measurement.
{"formula": "CaGe3S4", "space_group": "Cmcm", "property": "Seebeck coefficient against doping and temperature", "of": {"carriers": "electrons"}, "method": {"name": "Boltzmann equation at a constant relaxation time, on r²SCAN's bands with spin–orbit coupling", "program": "The DFT code and BoltzTraP2 26.3.1", "known_error": "In our tests on 18 doped crystals with gaps under 1 eV in r²SCAN, it missed 76 measured coefficients by 24 μV/K in the median, and nine in ten by under 100. Our checks add no k-points between the lines that a note describes, so a value can occasionally be off by several times what they show, above all where many bands cross near an edge, as in a supercell."}, "notes": ["Each mass is that of one parabolic band with as many electrons and the same conductivity or Seebeck coefficient. Those are of the electrons alone, and count the undoped crystal's own among them.", "The values without an axis are for grains of all orientations side by side.", "While one sign of carrier conducts, the coefficient depends on how the relaxation time changes with energy, and not on its length. The second set of values has scattering in proportion to the density of states, which in doped crystals missed measurements by more, nearly always falling short, and sometimes had the wrong sign.", "Doping only moves the Fermi level in the static crystal's bands, which is crude at 10²¹ per cm³. Phonon drag and polarons are left out, and whether the crystal can be so doped or so heated isn't calculated."], "caution": "Some of these results are doubtful; see the notes after them.", "values": {"net_doping_per_cm3": [1e+18, 1e+19, 1e+20, 1e+21], "seebeck_coefficient_microvolt_per_K": {"300 K": [-404, -217, -92, -58], "600 K": [-547, -354, -197, -101], "900 K": [-511, -452, -274, -134]}, "seebeck_coefficient_with_scattering_by_density_of_states_microvolt_per_K": {"300 K": [-334, -150, -16, -36], "600 K": [-437, -244, -75, -46], "900 K": [-99, -312, -139, -60]}, "seebeck_coefficient_by_axis_microvolt_per_K": {"a": {"300 K": [-426, -248, -181, -69], "600 K": [-670, -476, -302, -119], "900 K": [-621, -544, -350, -155]}, "b": {"300 K": [-409, -226, -136, -66], "600 K": [-609, -417, -259, -114], "900 K": [-500, -509, -324, -149]}, "c": {"300 K": [-402, -214, -77, -47], "600 K": [-522, -328, -163, -85], "900 K": [-488, -414, -236, -114]}}, "conductivity_over_relaxation_time_1e18_per_ohm_m_s": {"300 K": [0.11, 1.1, 8.3, 54], "600 K": [0.084, 0.82, 7.2, 54], "900 K": [0.081, 0.67, 6.3, 52]}, "conductivity_over_relaxation_time_by_axis_1e18_per_ohm_m_s": {"a": {"300 K": [0.017, 0.16, 1.9, 44], "600 K": [0.024, 0.24, 2.9, 43], "900 K": [0.038, 0.33, 3.5, 42]}, "b": {"300 K": [0.033, 0.31, 2.9, 40], "600 K": [0.032, 0.32, 3.3, 40], "900 K": [0.044, 0.35, 3.6, 39]}, "c": {"300 K": [0.28, 2.7, 20, 78], "600 K": [0.2, 1.9, 15, 78], "900 K": [0.16, 1.3, 12, 75]}}, "undoped_seebeck_coefficient_microvolt_per_K": {"600 K": 113, "900 K": 70}, "undoped_seebeck_coefficient_with_scattering_by_density_of_states_microvolt_per_K": {"600 K": 514, "900 K": 388}, "undoped_seebeck_coefficient_by_axis_microvolt_per_K": {"a": {"600 K": 159, "900 K": -30}, "b": {"600 K": 373, "900 K": 179}, "c": {"600 K": 24, "900 K": 52}}, "undoped_conductivity_over_relaxation_time_1e18_per_ohm_m_s": {"600 K": 0.0021, "900 K": 0.05}, "undoped_conductivity_over_relaxation_time_by_axis_1e18_per_ohm_m_s": {"a": {"600 K": 0.00065, "900 K": 0.021}, "b": {"600 K": 0.0013, "900 K": 0.035}, "c": {"600 K": 0.0042, "900 K": 0.094}}, "undoped_carriers_of_each_sign_per_cm3": {"600 K": 9600000000000000.0, "900 K": 2.8e+17}, "fermi_level_above_the_conduction_band_bottom_eV": {"300 K": [-0.05, 0.01, 0.12, 0.31], "600 K": [-0.18, -0.06, 0.08, 0.29], "900 K": [-0.35, -0.17, 0.02, 0.27]}, "conductivity_mass_in_electron_masses": {"300 K": [0.25, 0.26, 0.34, 0.52], "600 K": [0.34, 0.34, 0.39, 0.53], "900 K": [0.42, 0.42, 0.45, 0.54]}, "seebeck_mass_in_electron_masses": {"300 K": [0.5, 0.52, 0.7, 2.0], "600 K": [0.76, 0.78, 1.0, 1.8], "900 K": [1.1, 1.1, 1.3, 1.7]}, "highest_power_factor_over_relaxation_time_1e10_W_per_m_K2_s": {"300 K": 18, "600 K": 55, "900 K": 93}, "doping_at_that_power_factor_per_cm3": {"300 K": 8e+20, "600 K": 9e+20, "900 K": 1e+21}, "seebeck_coefficient_at_that_power_factor_microvolt_per_K": {"300 K": -64, "600 K": -105, "900 K": -134}, "with_a_coefficient_of_at_least_100_microvolt_per_K": {"highest_power_factor_over_relaxation_time_1e10_W_per_m_K2_s": {"300 K": 6.6}, "doping_at_that_power_factor_per_cm3": {"300 K": 7e+19}, "seebeck_coefficient_at_that_power_factor_microvolt_per_K": {"300 K": -101}}, "gap_of_these_bands_eV": 0.78}, "structure": {"cell": {"a": 7.726, "b": 8.244, "c": 11.128}, "sites": [["Ca", "4c", 0, 0.2416, 0.25], ["Ge", "4c", 0, 0.7813, 0.25], ["Ge", "8e", 0.2794, 0, 0], ["S", "8f", 0, 0.2879, 0.5033], ["S", "8g", 0.2364, 0.9798, 0.25]], "relaxed_in": "r²SCAN", "starting_structure": "a calculated one from the Open Quantum Materials Database"}, "ground_state": {"method": "r²SCAN", "program": "dft", "energy_above_hull_meV_per_atom": 122, "magnetic_order": "none"}, "notes_on_the_results": {"notes": ["The undoped crystal's own electrons and holes change the coefficient by 10 μV/K or more up to 10¹⁸ per cm³ at 900 K, and the second set's often at heavier doping and lower temperature too. Those values hang on the gap, and on giving electrons and holes the same relaxation time. r²SCAN usually makes a gap too narrow. HSE06 gives these bands a gap of 1.10 eV.", "The bands have a gap of 0.78 eV, against a gap of 0.79 eV without spin–orbit coupling.", "Within 0.3 eV of their bottom, the conduction bands have minima at the zone-boundary point k = (0, 1, 0) (one valley), at the zone-boundary point k = (0, 1, 0) (one valley, 0.17 eV higher), at the zone-boundary point k = (0, 1, 0) (one valley, 0.26 eV higher) and at a point near k = (0.69, 0.22, 0) (4 valleys, 0.28 eV higher). Here k is in the reciprocal axes of the conventional cell. Valleys with a barrier of under 15 meV between them count as one. Where two bands cross, the interpolation can make the crossing look like a valley.", "The sums count the calculated bands' states within 1.2 eV of the band edges, with BoltzTraP2's limit on the Fermi function's argument (fd._FD_XMAX) set to 60. For the second set, our script finds the mean squared velocity at each energy in bins of 0.005 meV, on up to eight randomly shifted k-meshes.", "BoltzTraP2 interpolated the bands from 1,769 k-points that symmetry leaves distinct, and misses further points near the edges by about 1 meV. The crystal's lattice planes lie up to 11.1 Å apart, so each k-point near a band edge was put on a line of 12 across the zone, at right angles to those planes. As a check, the sums were repeated with lines of half as many, and with a Fourier series that is smoother from one line to the next, each time with other random shifts. That changes the given tables of Seebeck coefficients and conductivities by 5% or less, with a coefficient's size taken as at least 86 μV/K and at most 500.", "The undoped values hang on the gap, and the coefficient above all on the assumption that electrons and holes have the same relaxation time. At 600 K they hold only for a perfect crystal, since a real one's defects can outnumber so few carriers. At 300 K so few carriers cross the gap that they aren't given.", "The highest power factor is sought among the dopings of 10¹⁷ to 10²¹ per cm³ that give the coefficient the carriers' own sign, and leave the Fermi level within 0.5 eV of the gap. At 900 K it is still rising at one of those limits. At 300 K its coefficient is under 100 μV/K in size, so the carriers' own conduction of heat would leave a poor thermoelectric.", "The remaining notes are on the crystal's structure and ground state.", "At its size, the gap in r²SCAN is typically 20 to 40% too narrow, by our tests, and can be under half the real one."]}, "run_times": {"this_property": ["r²SCAN+SOC single point with band energies, 4 runs (16 atoms, 75 k-points): from 40 s (bands at 129 k-points) to 2.3 min (bands at 135 k-points) on 16 vCPUs, summing to 5.5 min.", "r²SCAN+SOC single point with band energies, 6 runs (16 atoms, 75 k-points): from 2.1 min to 5.0 min (both of those: bands at 219 k-points) on 16 vCPUs (Intel Xeon), summing to 21 min.", "BoltzTraP2, band interpolation and Boltzmann transport, 3 runs (16 atoms, 15 bands): from 30 s to 45 s (both of those: 1,769 irreducible k-points) on 4 vCPUs (AMD EPYC), summing to 2.0 min.", "BoltzTraP2, band interpolation and search for valleys (16 atoms, 15 bands, 460 irreducible k-points): 11 s on 4 vCPUs (AMD EPYC).", "Together these used 7.3 vCPU-hours."]}}